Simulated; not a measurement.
{"material": "amorphous SiO₂/largely crystalline HfO₂ with an oxide layer of 75% La and 25% Tl", "family": "dipole layers between amorphous silica and largely crystalline hafnia", "design": {"dopant": "Tl", "codopant": "La", "share": 75}, "added_cations_1e14_per_cm2": {"La": 5.44, "Tl": 1.81}, "method": "Learned potentials made this structure. NEP89 quenched the two films, and PET-MAD relaxed them, and then, with every mass set to 25 u, melted the middle of the stack at 5000 K, held it at 3200 K for 4.5 ps, cooled it to 1400 K in 9 ps and then to 100 K, and relaxed it. r²SCAN at 500 eV (PAW, Γ point, dipole correction) then relaxed it for up to 12 steps, towards 0.12 eV/Å. Atoms tagged 0 stayed where the potentials put them, and those tagged 2 moved as one body. The undoped stacks' and crystalline oxides' values were calculated beforehand in the DFT code, with the same PAW files. A threshold shift is the vacuum step of a blank, which is the same stack with a layer of HfO₂, less this stack's.", "check_against_measurements": "This method missed its check: for six elements, differences between mean shifts were 0.32 V off, where 0.25 was allowed and predicting no change gives 0.44. That supports a large change's direction, and not its size. The other quantities are unchecked. No measured shift was compared for Tl.", "limits": "There is no silicon channel, gate metal or fixed charge, and the layer was put at the interface by hand. The potentials have no explicit long-range electrostatics. PET-MAD's energies favour large dipoles more than r²SCAN's do, so it probably exaggerates differences between layers. The slab's free faces can set its gap. The melt's height is fixed by an assumed volume for each oxide, which the added thickness mostly repeats.", "note": "This is one small glass. Its step scatters from glass to glass by 0.6 to 1.2 V, depending on the layer, so only the mean of many is a prediction. A state's shares are as the DFT code divides it among the atoms, and another division would give other shares.", "zero_of_the_shifts": "The blank only adds HfO₂ to HfO₂, which should shift nothing, yet its vacuum step lies 0.26 ± 0.05 V from that of the stack with no layer, for an unknown cause. So the zero of these shifts is unsure by about that much, and those from the blank were mostly more negative than the measured ones.", "threshold_shift_of_all_cells_V": {"mean": -0.825, "standard_error": 0.069, "cells": 127, "mean_from_the_stack_with_no_layer": -0.556}, "r2SCAN": {"vacuum_step_hafnia_less_silica_eV": -1.642, "slab_gap_eV": 3.75, "highest_filled_state_shares": {"O": 0.77, "Si": 0.01, "Hf": 0.02, "La": 0.01, "Tl": 0.19}, "lowest_empty_state_shares": {"O": 0.37, "Si": 0.01, "Hf": 0.26, "La": 0.22, "Tl": 0.13}, "threshold_shift_V": 0.908, "largest_force_left_eV_per_angstrom": 0.092, "dopants": {"La": {"effective_coordination_number": 5.22, "oxygen_bond_angstrom": 2.433, "share_of_its_oxygens_on_Si": 0.64, "share_of_its_oxygens_on_Hf": 0.39}, "Tl": {"effective_coordination_number": 4.07, "oxygen_bond_angstrom": 2.628, "share_of_its_oxygens_on_Si": 0.64, "share_of_its_oxygens_on_Hf": 0.55}}, "Si_O_Si_bridges": 41, "oxygens_on_one_Si": 14, "O_O_bonds": 0}, "structure_from_the_learned_potentials": {"cell_angstrom": [10.5, 10.5, 30.0], "elements": "O O Si O O O O O O O Si O O O Si Si O O Si Si O O Si Si O O Si O Si Si O Si Si Si Si Si O Si Si O Si O Si O O O O O Si O O O O O O Si O O O O O O O Si O O Si O O O O O O Hf Hf Hf O O O Hf O O O O O Hf O O O Hf Hf Hf O O O Hf O O O O O Hf O O O O O O O Hf O O O O Hf O Hf O O Hf Hf O O O Hf O O O O O Hf O Hf Hf Hf Hf O Hf O O O Hf O Hf O O O O La O La La O Tl O O O La Tl O La La", "tags": "101000101101001011110110100000111000111111111010111100001000001000010111221122212111221111121222212112122121221211111212211122222221111211122221111111111111111111", "positions_angstrom": [[8.552, 8.696, 10.349], [10.096, 2.97, 6.369], [0.982, 10.038, 11.771], [10.276, 7.886, 8.492], [8.275, 9.634, 7.848], [0.673, 5.413, 7.61], [8.554, 5.462, 10.359], [6.567, 9.819, 5.703], [1.24, 6.362, 10.036], [0.323, 0.904, 12.439], [7.968, 6.648, 6.718], [8.182, 7.432, 12.76], [10.433, 0.871, 7.913], [6.603, 4.826, 8.71], [4.358, 6.042, 16.035], [10.237, 1.318, 6.358], [2.197, 5.742, 12.361], [0.273, 10.228, 14.894], [7.508, 0.743, 13.4], [1.684, 5.126, 10.958], [8.426, 7.992, 5.862], [3.533, 1.912, 11.391], [7.28, 3.358, 12.194], [3.906, 7.888, 8.268], [4.921, 8.043, 12.441], [9.047, 0.356, 5.734], [1.273, 0.52, 8.744], [5.052, 3.951, 6.888], [8.095, 9.594, 6.236], [8.754, 8.41, 8.8], [6.342, 4.412, 11.302], [5.316, 8.188, 10.87], [3.132, 2.62, 10.018], [2.573, 0.771, 6.204], [4.541, 2.48, 7.339], [5.128, 10.182, 6.369], [2.352, 9.772, 12.621], [10.388, 1.061, 13.998], [8.794, 8.669, 11.965], [8.778, 1.421, 14.154], [6.936, 5.454, 10.153], [5.876, 9.683, 10.71], [2.217, 5.823, 13.971], [2.826, 4.21, 10.273], [3.786, 6.098, 14.428], [2.347, 10.496, 7.64], [6.737, 1.805, 12.364], [4.578, 6.407, 8.119], [9.446, 4.083, 10.346], [0.344, 4.233, 11.132], [6.246, 6.858, 10.552], [8.588, 3.06, 11.255], [7.896, 7.128, 8.287], [5.435, 1.147, 7.051], [3.135, 2.264, 6.543], [9.962, 4.317, 7.331], [8.066, 10.005, 12.569], [4.354, 2.448, 8.945], [2.32, 7.533, 8.029], [6.473, 6.124, 6.36], [8.878, 5.3, 6.607], [1.109, 0.936, 5.523], [4.038, 8.207, 9.84], [0.96, 6.769, 8.504], [9.624, 3.639, 8.778], [4.681, 8.892, 7.254], [5.628, 5.337, 7.511], [1.82, 1.953, 9.319], [3.78, 10.468, 5.445], [10.418, 8.85, 12.118], [1.295, 6.954, 14.703], [1.102, 10.141, 10.12], [5.815, 5.658, 22.545], [7.07, 2.156, 24.126], [8.694, 3.928, 18.958], [5.631, 2.057, 20.331], [8.538, 5.661, 22.731], [5.816, 2.157, 22.544], [5.778, 0.408, 24.501], [3.316, 7.401, 18.972], [5.776, 7.413, 24.5], [1.819, 0.71, 19.777], [9.818, 2.077, 19.072], [1.896, 7.395, 20.544], [0.523, 3.909, 24.493], [9.655, 7.409, 23.019], [7.034, 2.765, 19.017], [9.89, 7.344, 20.917], [4.575, 7.442, 20.845], [3.599, 0.227, 18.406], [8.615, 0.226, 19.234], [7.072, 9.155, 24.126], [9.068, 3.768, 17.05], [3.291, 2.16, 22.74], [5.819, 9.154, 22.543], [9.653, 3.909, 23.018], [0.524, 0.408, 24.493], [9.884, 5.798, 18.789], [8.54, 9.158, 22.732], [5.018, 3.915, 20.931], [7.43, 8.985, 18.905], [4.402, 7.412, 23.031], [9.912, 9.095, 18.979], [8.22, 7.407, 24.549], [2.965, 3.909, 24.553], [1.942, 5.797, 18.522], [5.777, 3.911, 24.501], [1.918, 3.882, 20.288], [8.218, 3.909, 24.545], [1.815, 9.158, 24.126], [9.835, 3.997, 20.814], [0.523, 7.409, 24.493], [4.494, 5.651, 18.985], [8.476, 0.683, 17.294], [5.812, 5.778, 20.469], [4.564, 0.319, 20.804], [0.728, 2.224, 20.488], [0.566, 5.653, 22.537], [7.1, 7.449, 20.845], [1.816, 5.657, 24.125], [7.072, 5.659, 24.126], [2.174, 9.055, 18.678], [7.068, 0.473, 20.483], [7.412, 5.55, 19.237], [9.654, 0.41, 23.02], [3.288, 9.161, 22.74], [2.964, 0.41, 24.555], [3.289, 5.66, 22.739], [0.563, 2.157, 22.538], [8.22, 0.408, 24.548], [4.404, 0.41, 23.032], [9.986, 0.353, 20.915], [8.544, 7.345, 19.465], [0.914, 9.252, 20.292], [5.945, 9.169, 20.409], [4.405, 3.911, 23.029], [4.04, 2.268, 19.003], [3.194, 4.052, 18.501], [4.707, 8.977, 18.798], [0.565, 9.154, 22.538], [8.536, 2.158, 22.732], [1.817, 2.158, 24.125], [2.963, 7.409, 24.554], [0.79, 5.682, 20.327], [1.612, 3.25, 17.508], [6.341, 0.478, 14.476], [5.921, 6.288, 15.765], [3.574, 7.274, 16.799], [4.657, 0.208, 12.257], [1.732, 4.472, 14.663], [6.354, 6.287, 13.43], [6.84, 1.993, 16.472], [3.965, 4.566, 16.644], [3.048, 2.561, 14.625], [2.594, 0.269, 16.686], [7.322, 4.08, 13.614], [0.581, 2.224, 14.869], [0.42, 1.268, 16.959], [6.398, 8.958, 16.467], [5.386, 0.68, 17.48], [2.206, 9.008, 14.967], [0.502, 5.042, 16.549]]}, "structure_after_r2SCAN": {"cell_angstrom": [10.5, 10.5, 30.0], "elements": "O O Si O O O O O O O Si O O O Si Si O O Si Si O O Si Si O O Si O Si Si O Si Si Si Si Si O Si Si O Si O Si O O O O O Si O O O O O O Si O O O O O O O Si O O Si O O O O O O Hf Hf Hf O O O Hf O O O O O Hf O O O Hf Hf Hf O O O Hf O O O O O Hf O O O O O O O Hf O O O O Hf O Hf O O Hf Hf O O O Hf O O O O O Hf O Hf Hf Hf Hf O Hf O O O Hf O Hf O O O O La O La La O Tl O O O La Tl O La La", "tags": "101000101101001011110110100000111000111111111010111100001000001000010111221122212111221111121222212112122121221211111212211122222221111211122221111111111111111111", "positions_angstrom": [[8.568, 8.644, 10.355], [10.096, 2.97, 6.369], [1.007, 9.99, 11.702], [10.276, 7.886, 8.492], [8.275, 9.634, 7.848], [0.673, 5.413, 7.61], [8.603, 5.457, 10.331], [6.567, 9.819, 5.703], [1.19, 6.396, 10.033], [0.338, 0.869, 12.32], [7.968, 6.648, 6.718], [8.341, 7.258, 12.726], [10.433, 0.871, 7.913], [6.603, 4.826, 8.71], [4.443, 5.922, 15.821], [10.237, 1.318, 6.358], [2.393, 5.808, 12.158], [0.337, 10.194, 14.722], [7.528, 0.643, 13.22], [1.736, 5.145, 10.853], [8.426, 7.992, 5.862], [3.502, 2.017, 11.392], [7.312, 3.253, 12.152], [3.906, 7.888, 8.268], [4.989, 8.057, 12.429], [9.047, 0.356, 5.734], [1.273, 0.52, 8.744], [5.052, 3.951, 6.888], [8.095, 9.594, 6.236], [8.754, 8.41, 8.8], [6.432, 4.373, 11.292], [5.35, 8.158, 10.85], [3.116, 2.651, 9.978], [2.573, 0.771, 6.204], [4.541, 2.48, 7.339], [5.128, 10.182, 6.369], [2.404, 9.754, 12.507], [10.395, 1.036, 13.873], [8.881, 8.536, 11.947], [8.774, 1.359, 13.977], [6.989, 5.435, 10.137], [5.928, 9.636, 10.624], [2.364, 5.745, 13.753], [2.83, 4.253, 10.086], [3.92, 6.01, 14.214], [2.347, 10.496, 7.64], [6.832, 1.671, 12.103], [4.578, 6.407, 8.119], [9.508, 4.09, 10.348], [0.419, 4.241, 11.114], [6.276, 6.816, 10.569], [8.701, 3.085, 11.318], [7.896, 7.128, 8.287], [5.435, 1.147, 7.051], [3.135, 2.264, 6.543], [9.962, 4.317, 7.331], [8.098, 9.821, 12.576], [4.354, 2.448, 8.945], [2.32, 7.533, 8.029], [6.473, 6.124, 6.36], [8.878, 5.3, 6.607], [1.109, 0.936, 5.523], [4.048, 8.174, 9.85], [0.96, 6.769, 8.504], [9.624, 3.639, 8.778], [4.681, 8.892, 7.254], [5.628, 5.337, 7.511], [1.806, 1.949, 9.322], [3.78, 10.468, 5.445], [10.494, 8.771, 12.08], [1.402, 6.794, 14.544], [1.118, 10.087, 10.068], [5.869, 5.59, 22.137], [7.124, 2.088, 23.719], [8.736, 3.881, 18.595], [5.662, 1.977, 19.879], [8.592, 5.592, 22.324], [5.87, 2.089, 22.137], [5.832, 0.34, 24.094], [3.351, 7.334, 18.628], [5.83, 7.345, 24.093], [1.822, 0.663, 19.336], [9.834, 2.024, 18.708], [1.931, 7.334, 20.19], [0.577, 3.841, 24.085], [9.708, 7.341, 22.612], [7.093, 2.755, 18.684], [9.931, 7.299, 20.493], [4.629, 7.373, 20.459], [3.707, 0.172, 18.135], [8.63, 0.169, 18.849], [7.126, 9.087, 23.719], [8.929, 3.677, 16.66], [3.344, 2.091, 22.333], [5.872, 9.086, 22.135], [9.707, 3.841, 22.611], [0.578, 0.34, 24.086], [9.914, 5.71, 18.365], [8.594, 9.09, 22.325], [5.077, 3.841, 20.53], [7.482, 8.918, 18.503], [4.456, 7.343, 22.623], [9.969, 9.064, 18.549], [8.274, 7.339, 24.142], [3.019, 3.841, 24.145], [1.973, 5.743, 18.162], [5.831, 3.843, 24.094], [1.954, 3.854, 19.978], [8.271, 3.841, 24.137], [1.869, 9.09, 23.719], [9.878, 3.94, 20.43], [0.577, 7.34, 24.086], [4.53, 5.586, 18.608], [8.553, 0.624, 16.922], [5.854, 5.702, 20.069], [4.585, 0.224, 20.392], [0.773, 2.189, 20.092], [0.62, 5.585, 22.129], [7.158, 7.386, 20.441], [1.87, 5.588, 23.717], [7.126, 5.591, 23.718], [2.218, 8.993, 18.317], [7.104, 0.401, 20.115], [7.457, 5.485, 18.874], [9.707, 0.342, 22.613], [3.342, 9.093, 22.333], [3.018, 0.341, 24.148], [3.342, 5.592, 22.331], [0.617, 2.089, 22.131], [8.273, 0.339, 24.14], [4.458, 0.342, 22.624], [10.029, 0.284, 20.518], [8.582, 7.272, 19.047], [0.929, 9.177, 19.9], [6.008, 9.097, 20.008], [4.458, 3.843, 22.622], [3.983, 2.226, 18.704], [3.184, 3.998, 18.183], [4.765, 8.884, 18.415], [0.619, 9.086, 22.131], [8.59, 2.09, 22.325], [1.871, 2.09, 23.717], [3.016, 7.341, 24.146], [0.824, 5.635, 19.92], [1.579, 3.148, 17.269], [6.299, 0.493, 14.246], [6.025, 6.085, 15.628], [3.673, 7.2, 16.502], [4.675, 0.227, 12.088], [1.856, 4.325, 14.259], [6.416, 6.213, 13.338], [7.015, 2.1, 16.107], [3.96, 4.443, 16.331], [3.13, 2.419, 14.322], [2.797, 0.168, 16.35], [7.204, 3.815, 13.647], [0.53, 2.223, 14.761], [0.572, 1.034, 16.781], [6.345, 9.033, 16.172], [5.561, 0.74, 17.457], [2.304, 8.892, 14.776], [0.445, 4.752, 16.042]]}, "run_times": ["melt and quench of 2 cells with the learned potential PET-MAD, 64 runs (162 atoms): 4,202 to 8,250 s each on 4 vCPUs (AMD EPYC).", "r²SCAN relaxation, 127 runs (162 atoms): 141 to 1,299 s each on 16 vCPUs (AMD EPYC, Intel Xeon).", "HSE06 single point, 4 runs (162 atoms): 503 to 770 s each on 16 vCPUs (AMD EPYC, Intel Xeon)."]}